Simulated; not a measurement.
{"series": "The complex stacking fault on (1 1 1), with a shift of 1/6[1 1 -2] in L1₂ crystals", "what_changes": "the crystal", "about": "These values are gathered from the members' own records, and the series may have further members that aren't given here. A pair of members is compared in the methods that have both. The methods disagree on it if two put it in opposite orders, each by more than any stated margin, and it's otherwise too close to tell if one is within that margin. Signs are counted likewise. A percentage is null where the mean size is within the margin. Agreement between methods doesn't show that they're right.", "quantities": [{"quantity": "the fault's energy, in mJ/m²", "methods_and_checks": [{"for": ["Al3Sc", "Ni3Ga", "Cu3Pd", "Cu3Pt", "Cu3Au", "Ir3Ta"], "about": "r²SCAN relaxed a member in our DFT code, with plane waves and PAW, and any other functional is a single point on that structure, scaled to its own volume but for HSE06 and TASK. This method missed its check against measurements. On 15 faults in eight ordered metals the median error was 41% (57 mJ/m²), 13 were too high, seven of them twofold or more, and only 52 of 75 pairs were in the right order."}, {"for": ["Ni3Al", "Ni3Fe", "Pt3Co"], "about": "This method missed its check against measurements. On 15 faults in eight ordered metals the median error was 41% (57 mJ/m²), 13 were too high, seven of them twofold or more, and only 52 of 75 pairs were in the right order."}], "members": [{"member": "Al3Sc", "r2SCAN": 572.0, "PBEsol": 523.0, "RPBE": 453.0, "LDA": 569.0, "r2SCAN in VASP": 574.0}, {"member": "Ni3Al"}, {"member": "Ni3Fe"}, {"member": "Ni3Ga", "r2SCAN": 166.0, "PBEsol": 135.0, "RPBE": 126.0, "LDA": 133.0}, {"member": "Cu3Pd", "r2SCAN": 116.0, "PBEsol": 116.0, "RPBE": 96.4, "LDA": 124.0}, {"member": "Cu3Pt", "r2SCAN": 137.0, "PBEsol": 120.0, "RPBE": 104.0, "LDA": 130.0}, {"member": "Cu3Au", "r2SCAN": 157.0, "PBEsol": 151.0, "RPBE": 120.0, "LDA": 165.0}, {"member": "Ir3Ta", "r2SCAN": 908.0, "PBEsol": 834.0, "RPBE": 778.0, "LDA": 848.0}, {"member": "Pt3Co"}]}]}